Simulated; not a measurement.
{"title": "Selective deposition: a molecule's loss from a full layer of BuSH [butanethiol] on bare Co(0001), by heat", "notation": "A star marks what is bound to the surface. Where an atom or a bond is called the face's, it may be the layer's.", "scope": "Only a few sorts of loss were searched, and “the by-product” is whatever leaves the layer. The molecule's going back as it came isn't among them. What a scission leaves on the metal wasn't followed further. No other isomer of what leaves was searched.", "series": [{"series": "Selective deposition: a molecule's loss from a layer of BuSH [butanethiol] on each surface, by heat", "what_changes": "the surface"}, {"series": "Selective deposition: a molecule's loss from a layer of each inhibitor on bare Co(0001), by heat", "what_changes": "the inhibitor"}], "method": {"slab": "The slab was cut from the bulk crystal, with 4 atomic layers. The lowest 2 are held at the bulk's places. Its pattern was then repeated in a wider cell. It carries a layer of C₄H₉S from BuSH, held by S–Co bonds (BuSH → C₄H₉S* + ½ H₂), with 9 in the cell, or 6.1 per nm². Learned potentials proposed that packing, and it's full by our own criterion. For each sort of loss up to three molecules were tried, from the half that the potential finds better held (or the nearest pairs, for a disulfide), and the easiest is given. A weaker one may go sooner, and the last ones later. For this record DFT relaxed all but the 56 held atoms of the slab's 238 (Co₁₁₂C₃₆H₈₁S₉), in a periodic cell of 13.03 by 13.03 Å at 120° (1.47 nm²) that is 30 Å high.", "dft": "Plane-wave PAW DFT in our DFT code, with a cutoff of 510 eV (around which the plane waves fade out), a 2×2 mesh of k-points shifted from Γ by 0.5 and 0.5 of a step, Gaussian smearing of 0.2 eV and a dipole correction. Each gas is one molecule in a box, at the same cutoff. Structures were converged on r²SCAN+rVV10's own forces, to 0.03 eV/Å unless a doubt says otherwise, by our optimiser, in which a learned potential only chooses the next point. Each energy is then a single point with a search for lower electronic states, magnetic ones included. That search keeps the slab's magnetic order.", "search_for_reactions": "The sorts of reaction were chosen by rule, from the molecule's groups and the face's sites. Each was searched with the potential PET-OMat (PET-OMat-S 1.0, learned from PBE with spin), with D3(BJ) added, from many conformers at a few sites of each kind, by climbing from half-made bonds and by driving them. DFT followed the likeliest paths of the likeliest sorts, going by their tops and by how firmly their products are held. A product is its own path's, and a lower one may lie at another site. A saddle has a negative curvature in DFT, and was followed down on both sides. No barrier was searched for between the layer and a path's own start. A lower path, or another reaction altogether, may exist.", "warnings": "The optimiser's points go through the program's interface for dynamics, which can warn of a trajectory's energy whenever the search jumps to an unrelated structure. A real change of electronic state at a given structure shows against its single point, and is then listed as a doubt.", "states": "All of these are r²SCAN+rVV10's, unless a key names another method. An atom's number is its place in the cell, and a bonded neighbour is any atom within about 1.3 times the sum of the covalent radii, which at a saddle can be a mere contact. Energies count from the surface before the step, with any arriving gas far away. An imaginary wavenumber is from DFT's curvature along a direction that the optimiser's model gave, so its size is a lower limit. Atoms' moments are Hirshfeld's. Where a molecule has no bound empty level, its LUMO is a state of its box. The dipole is the whole cell's, and is positive where its positive end is on top. Positions are those of the molecule and the atoms that hold it, with the vacuum along +z."}, "known_errors": ["This method's transition states missed our check against measurements: r²SCAN+rVV10 put 18 of 19, mostly of small molecules on silicon and metals, lower against the gas than experiments do, and was off by 0.38 eV on average (76% of their mean size, or 3.7 decades in a rate at 250 °C), and rev-vdW-DF2 by 0.30 eV (59%). A second check judged r²SCAN+rVV10's mean errors by pass marks that we fixed beforehand. Its measurements are mostly of small molecules, and its desorptions mostly of weakly bound ones, near 200 K. The 55 free-energy barriers to desorption from metals were 22% off, mostly too high, which passes, but is no better than guessing one value for all (rev-vdW-DF2 was 30% off, mostly too low, and misses). Without Au and Ag r²SCAN+rVV10's error is 32%, which would miss. The 31 on bare oxides and graphite were 18% off, which passes (rev-vdW-DF2 was 29% off, and misses). The 20 prefactors of desorption were 1.5 decades off, mostly too high, which only just passes, but is no better than guessing one value for all. The 16 free-energy barriers to a first reaction on metals were 26% off, mostly too low, which misses (rev-vdW-DF2 was 26% off, mostly too low, and misses). The 14 free-energy barriers to a layer's decomposition on metals were 51% off, mostly too high, which misses, and is no better than guessing one value for all (rev-vdW-DF2 was 50% off, and misses). The worst was four times too high, in a perfect layer that left its fragments no free site, and 3 more layers gave no value. The 10 chances that a precursor reacts at a collision were 4.2 decades off, too high in 8, which misses, and is no better than guessing one value for all (rev-vdW-DF2 was 4.0 decades off, too high in 8, and misses). About half of those references are our estimates from the dose that saturates a face, whereas the calculation is for its best site. The 12 chances that H₂ or CH₄ reacts at a collision with a metal were 1.6 decades off, too high in 12, which passes (rev-vdW-DF2 was 1.0 decades off, too high in 10, and passes). The 43 full layers' densities were 27% off, which misses. On metals the outcome was right for 42 of 43 molecules that react on heating, and 18 of 27 that leave whole, which misses. Another 5 of its slowest cases hadn't ended. No rate was checked for a precursor of Mo, Ru or Hf, on a native oxide, or for any precursor on a layer.", "Four cases with cobalt's spin, three of them on its oxide, were repeated in VASP as r²SCAN+rVV10 single points. Of their 14 energies, 12 agree within 0.03 eV (by 1% of their mean size, on average). The other two are 0.4 and 1.1 eV higher in VASP (32% and 24%), which kept another spin in the first, and probably another electronic state in the second. Two repeats on the metal didn't finish.", "Outside the rates, energies are electronic ones, extrapolated to no smearing, with no zero-point, thermal or entropy terms and no spin–orbit coupling. They hold for this slab and coverage, and the slab's size wasn't varied for this case.", "The layer is one small, perfect patch, and its neighbours' rearranging adds noise to every energy. A molecule beside a gap, a step or an earlier loss may go much sooner. One that has made further bonds to the face or to its neighbours, which this layer leaves out, may go much later.", "These are calculated steps on ideal slabs, and no forecast of whether or where a film grows, even where the methods agree. A rule that we built on such steps called 22 of 50 published cases of selective deposition rightly (44%), where always saying “no selectivity” gets 25."], "doubts": ["Some of these results are doubtful; see the notes after them."], "reactions": [{"sort": "loss of an alkene", "equation": "C₄H₉S* → C₄H₈ + SH*", "reacting_bonds": {"where_the_path's_search_began": "with a hydrogen going to an S atom bonded to one C and three Co, for the second molecule that was tried", "bonds_to_form": ["H137–S131"], "bonds_to_break": ["S131–C130", "C129–H137"]}, "outcome": "One saddle was found on the path.", "doubts": ["Some of these results are doubtful; see the notes after them."], "values": [{"quantity": "energy of the highest saddle, from the surface before it", "eV": {"r²SCAN+rVV10": 2.2, "optB88-vdW": 2.09, "rev-vdW-DF2": 2.1, "RPBE": 2.48}}, {"quantity": "reaction energy with all the products on the surface, from the surface before it", "eV": {"r²SCAN+rVV10": 0.96, "optB88-vdW": 0.89, "rev-vdW-DF2": 0.9, "RPBE": 0.39}}, {"quantity": "reaction energy with the by-product in the gas, from the surface before it", "eV": {"r²SCAN+rVV10": 1.43, "optB88-vdW": 1.51, "rev-vdW-DF2": 1.32, "RPBE": -0.11}}, {"quantity": "desorption energy of the by-product, which includes the surface's relaxation afterwards, with no barrier searched for", "eV": {"r²SCAN+rVV10": 0.48, "optB88-vdW": 0.62, "rev-vdW-DF2": 0.42, "RPBE": -0.5}}], "states": [{"state": "the path's start", "is": "a minimum", "energy_eV": 0.46, "lengths_Å": {"H137–S131": 2.75, "S131–C130": 1.85, "C129–H137": 1.09}}, {"state": "the saddle", "is": "a saddle", "energy_eV": 2.2, "lengths_Å": {"H137–S131": 1.64, "S131–C130": 3.56, "C129–H137": 1.31}, "angles_deg": {"C130–S131–H137": 17, "C129–H137–S131": 168}, "imaginary_wavenumber_per_cm": 1611, "bonded_neighbours_Å": {"C129": "H138 1.09, H137 1.31, C130 1.38, C128 1.51", "C130": "H140 1.08, H139 1.08, C129 1.38", "S131": "H137 1.64, Co101 2.17, Co92 2.19, Co112 2.34", "H137": "C129 1.31, S131 1.64"}, "bader_charges_e": {"C129": -0.08, "C130": -0.07, "S131": -0.71, "H137": 0.18}, "moments_muB": {"cell": 200.38, "C129": 0.01, "C130": -0.23, "S131": 0.12, "H137": -0.02}, "work_function_eV": 3.12, "dipole_e_Å": 1.65}, {"state": "the path's end", "is": "a minimum", "energy_eV": 0.96, "lengths_Å": {"H137–S131": 1.39, "S131–C130": 3.78, "C129–H137": 4.9}, "bonded_neighbours_Å": {"C129": "H138 1.09, C130 1.33, C128 1.49", "C130": "H140 1.08, H139 1.09, C129 1.33", "S131": "H137 1.39, Co101 2.25, Co92 2.26, Co112 2.54", "H137": "S131 1.39"}, "bader_charges_e": {"C129": -0.04, "C130": -0.06, "S131": -0.45, "H137": -0.03}, "moments_muB": {"cell": 200.52, "C129": 0.0, "C130": 0.0, "S131": 0.06, "H137": -0.02}, "work_function_eV": 3.08, "dipole_e_Å": 1.68, "other_bonds_since_the_reactants": "Co86–S145 formed"}, {"state": "the surface after the step", "is": "a minimum", "lengths_Å": {"H137–S131": 1.39}, "bonded_neighbours_Å": {"S131": "H137 1.39, Co101 2.26, Co92 2.27, Co112 2.53", "H137": "S131 1.39"}, "bader_charges_e": {"S131": -0.45, "H137": -0.03}, "moments_muB": {"cell": 200.51, "S131": 0.07, "H137": -0.02}, "work_function_eV": 3.11, "cell's_moment_by_method_muB": {"r²SCAN+rVV10": 200.5, "rev-vdW-DF2": 183.9, "optB88-vdW": 183.1, "RPBE": 186.4}, "dipole_e_Å": 1.66, "other_bonds_since_the_reactants": "Co86–S145 formed"}, {"state": "the leaving gas", "is": "a molecule of C₄H₈", "bonded_neighbours_Å": {"C129": "H138 1.09, C130 1.33, C128 1.50", "C130": "H140 1.08, H139 1.08, C129 1.33"}, "bader_charges_e": {"C129": -0.03, "C130": -0.05}, "homo_lumo_gap_eV": {"r²SCAN+rVV10": 6.05}}], "positions_Å": {"the saddle": "Co92 7.05 9.98 11.96; Co101 4.62 9.07 11.96; Co112 5.09 11.53 12.08; C127 5.50 10.60 18.65; C128 5.84 10.52 17.16; C129 4.61 10.65 16.29; C130 4.00 11.88 16.12; S131 5.67 9.91 13.66; H132 5.06 11.57 18.89; H133 4.78 9.83 18.93; H134 6.39 10.47 19.27; H135 6.33 9.58 16.94; H136 6.54 11.32 16.90; H137 5.07 10.47 15.08; H138 3.97 9.77 16.28; H139 4.56 12.79 16.28; H140 3.07 11.97 15.58", "the surface after the step": "Co92 7.00 9.97 12.04; Co101 4.64 9.11 12.01; Co112 5.11 11.55 11.98; S131 5.65 9.94 13.86; H137 5.12 11.21 14.04"}, "notes_on_the_results": {"doubts": ["The path's start lies 0.46 eV above the surface before the step. No path up to it was converged, so a higher saddle may lie there."]}}, {"sort": "S–C scission", "equation": "C₄H₉S* → C₄H₉* + S*", "reacting_bonds": {"where_the_path's_search_began": "with the C brought to a Co atom bonded to nine Co and one S, for the third molecule that was tried", "bonds_to_break": ["S229–C228"], "pairs_that_the_search_drew_together": ["C228–Co103"]}, "outcome": "One saddle was found on the path.", "doubts": ["Some of these results are doubtful; see the notes after them."], "values": [{"quantity": "energy of the highest saddle, from the surface before it", "eV": {"r²SCAN+rVV10": 0.97, "optB88-vdW": 0.9, "rev-vdW-DF2": 0.92, "RPBE": 1.1}}, {"quantity": "reaction energy with all the products on the surface, from the surface before it", "eV": {"r²SCAN+rVV10": 0.88, "optB88-vdW": 0.83, "rev-vdW-DF2": 0.88, "RPBE": 1.07}}], "states": [{"state": "the saddle", "is": "a saddle", "energy_eV": 0.97, "lengths_Å": {"S229–C228": 2.54, "C228–Co103": 2.35}, "imaginary_wavenumber_per_cm": 107, "bonded_neighbours_Å": {"Co103": "S229 2.16, C228 2.35, 8 Co at 2.46 to 2.81", "C228": "H238 1.09, H237 1.09, C227 1.51, Co103 2.35", "S229": "Co103 2.16, Co98 2.16, Co102 2.17"}, "bader_charges_e": {"Co103": 0.26, "C228": -0.17, "S229": -0.63}, "moments_muB": {"cell": 200.55, "Co103": 1.65, "C228": -0.23, "S229": 0.07}, "work_function_eV": 3.11, "dipole_e_Å": 1.66, "other_bonds_since_the_reactants": "Co86–S145 formed"}, {"state": "the path's end", "is": "a minimum", "energy_eV": 0.88, "lengths_Å": {"S229–C228": 2.89, "C228–Co103": 2.08}, "bonded_neighbours_Å": {"Co103": "C228 2.08, S229 2.23, Co104 2.52, Co108 2.53, Co99 2.54, Co107 2.58, Co98 2.60, Co102 2.60", "C228": "H238 1.09, H237 1.09, C227 1.52, Co103 2.08", "S229": "Co102 2.15, Co98 2.16, Co103 2.23"}, "bader_charges_e": {"Co103": 0.35, "C228": -0.22, "S229": -0.69}, "moments_muB": {"cell": 201.28, "Co103": 1.72, "C228": -0.06, "S229": 0.11}, "work_function_eV": 3.18, "dipole_e_Å": 1.6, "other_bonds_since_the_reactants": "Co86–S145 formed, and Co70–Co103, Co74–Co103 and Co75–Co103 parted"}], "notes_on_the_results": {"doubts": ["By the path's start, Co86–S145 formed too. The energies include that."]}}], "rates": {"about": "Rates are by transition-state theory, from each named method's energies on r²SCAN+rVV10's structures, with a value for each temperature. The spread is the range of the methods' logarithms. rev-vdW-DF2 and optB88-vdW are close kin, so their agreement shows little. Gases are ideal, with their translation, rigid rotation, symmetry number and spin. Calculated vibrations are r²SCAN+rVV10's harmonic ones, of the whole molecule and of the surface's light atoms that it engages. A small imaginary one counts as real, and any under 50 cm⁻¹ is raised to that. Estimated vibrations come from a rule of ours, which turns a gas's rigid motions into soft vibrations and is fitted to calculated ones, so their prefactors are only typical ones. On 919 calculated states, most of them outside that fit, it misses the free energy's thermal part by 12% on average (about 13-fold in a rate at 280 °C), and by far more with bulky ligands, so it's shifted to match a like calculated state where there is one. Every site is taken to cover 0.2 nm², to match the calculated one, to ignore its neighbours and to trap each molecule that strikes it while it's empty. Desorption follows from that by detailed balance. “At once” marks a constant over kT/h, about 10¹³ s⁻¹, where this theory fails and no spread is given. A reaction's rate is how fast an unreacted site is converted for good, if that were its only reaction. A product can fall back until its by-product leaves, or until a further step uses it up, which is assumed to take a second. Only the time that a site spends unreacted is counted, so a rate can exceed that step's. A layer's group that leaves as a molecule counts as lost only once it's in the gas. Tunnelling, other conformers and a weakly bound molecule's free gliding are left out, so the spread isn't the whole error. These are single steps on an ideal face, and not rates of growth.", "celsius": [150, 250, 350, 450], "reactions": [{"equation": "C₄H₉S* → C₄H₈ + SH*", "vibrations": "estimated", "over_its_transition_state": {"log10_prefactor_per_second_at_250_C": 13.2, "arrhenius_activation_energy_eV_at_250_C": {"r²SCAN+rVV10": 2.11, "rev-vdW-DF2": 2.02, "optB88-vdW": 2.0}, "log10_rate_constant_per_second": {"r²SCAN+rVV10": [-12.0, -7.2, -3.9, -1.5], "rev-vdW-DF2": [-10.9, -6.3, -3.1, -0.9], "optB88-vdW": [-10.7, -6.1, -3.0, -0.8], "spread": [1.3, 1.1, 0.9, 0.7]}}, "log10_reverse_rate_constant_per_second": {"r²SCAN+rVV10": [-1.2, 1.6, 3.5, 4.9], "rev-vdW-DF2": [-0.7, 2.0, 3.8, 5.2], "optB88-vdW": [-0.7, 2.0, 3.9, 5.2], "spread": [0.5, 0.4, 0.4, 0.3]}, "desorption_of_its_by_product": {"log10_rate_constant_per_second": {"r²SCAN+rVV10": [12.3, "at once", "at once", "at once"], "rev-vdW-DF2": ["at once", "at once", "at once", "at once"], "optB88-vdW": [10.6, 11.9, 12.8, "at once"]}}, "log10_rate_per_site_per_second_if_it_were_the_only_reaction": {"r²SCAN+rVV10": [-12.0, -7.2, -3.9, -1.5], "rev-vdW-DF2": [-10.9, -6.3, -3.1, -0.9], "optB88-vdW": [-10.7, -6.1, -3.0, -0.8], "spread": [1.3, 1.1, 0.9, 0.7]}}, {"equation": "C₄H₉S* → C₄H₉* + S*", "note": "By r²SCAN+rVV10 at 150 °C its product mostly falls back, so its rate rests on the assumed further step, and would be higher if that is quicker, as when its parts move apart on the metal or one of them desorbs.", "vibrations": "calculated and estimated", "over_its_transition_state": {"log10_prefactor_per_second_at_250_C": 13.2, "arrhenius_activation_energy_eV_at_250_C": {"r²SCAN+rVV10": 0.94, "rev-vdW-DF2": 0.89, "optB88-vdW": 0.87}, "log10_rate_constant_per_second": {"r²SCAN+rVV10": [2.0, 4.1, 5.6, 6.6], "rev-vdW-DF2": [2.6, 4.6, 6.0, 7.0], "optB88-vdW": [2.8, 4.8, 6.1, 7.1], "spread": [0.8, 0.7, 0.5, 0.5]}}, "log10_reverse_rate_constant_per_second": {"r²SCAN+rVV10": [11.8, 12.1, 12.4, 12.5], "rev-vdW-DF2": [12.4, 12.6, 12.8, 12.9], "optB88-vdW": [12.1, 12.3, 12.5, 12.7], "spread": [0.6, 0.5, 0.4, 0.4]}, "log10_rate_of_first_reaching_its_product_per_site_per_second": {"r²SCAN+rVV10": [2.0, 4.1, 5.6, 6.6], "rev-vdW-DF2": [2.6, 4.6, 6.0, 7.0], "optB88-vdW": [2.8, 4.8, 6.1, 7.1], "spread": [0.8, 0.7, 0.5, 0.5]}, "log10_rate_per_site_per_second_if_it_were_the_only_reaction": {"r²SCAN+rVV10": [-9.8, -8.0, -6.8, -5.9], "rev-vdW-DF2": [-9.8, -8.0, -6.7, -5.9], "optB88-vdW": [-9.2, -7.5, -6.4, -5.5], "spread": [0.6, 0.5, 0.4, 0.4]}}]}, "notes_on_the_results": {"doubts": ["In C₄H₉S* → C₄H₉* + S* nothing was followed to the gas. Its products lie where the path ended, which may be far above their lowest places. So the molecule may decompose nearly as fast as it crosses that top."]}, "run_times": ["r²SCAN+rVV10 relaxation in our DFT code, with the learned potential PET-OMat choosing the steps, 3 runs (226 to 238 atoms): 934 to 2,317 s each on 32 vCPUs (AMD EPYC, Intel Xeon).", "r²SCAN+rVV10 single point in our DFT code, with a search for lower electronic states, 9 runs (226 to 238 atoms): 552 to 1,575 s each on 32 vCPUs (AMD EPYC, Intel Xeon).", "search for the step's paths with the learned potential PET-OMat and D3(BJ), 2 runs (238 atoms): 3,195 to 12,718 s each on 32 vCPUs (AMD EPYC).", "r²SCAN+rVV10 search for saddles and their ends in our DFT code, with the learned potential PET-OMat choosing the steps, 2 runs (238 atoms): 4,457 to 7,147 s each on 32 vCPUs (AMD EPYC).", "rev-vdW-DF2 single point in our DFT code, with a search for lower electronic states (238 atoms): 326 s on 32 vCPUs (Intel Xeon).", "optB88-vdW single point in our DFT code, with a search for lower electronic states (238 atoms): 256 s on 32 vCPUs (AMD EPYC).", "RPBE single point in our DFT code, with a search for lower electronic states (238 atoms): 304 s on 32 vCPUs (Intel Xeon).", "rev-vdW-DF2 single points on 2 structures in our DFT code, with a search for lower electronic states (238 atoms): 489 s on 32 vCPUs (AMD EPYC).", "optB88-vdW single points on 2 structures in our DFT code, with a search for lower electronic states (238 atoms): 712 s on 32 vCPUs (Intel Xeon).", "RPBE single points on 2 structures in our DFT code, with a search for lower electronic states (238 atoms): 645 s on 32 vCPUs (Intel Xeon).", "r²SCAN+rVV10 relaxation of a molecule in our DFT code, with the learned potential PET-MAD choosing the steps (12 atoms): 36 s on 8 vCPUs (Intel Xeon).", "r²SCAN+rVV10 single point of a molecule in our DFT code, with a search for lower electronic states (12 atoms): 59 s on 8 vCPUs (Intel Xeon).", "rev-vdW-DF2 single point of a molecule in our DFT code, with a search for lower electronic states (12 atoms): 24 s on 8 vCPUs (Intel Xeon).", "optB88-vdW single point of a molecule in our DFT code, with a search for lower electronic states (12 atoms): 26 s on 8 vCPUs (Intel Xeon).", "RPBE single point of a molecule in our DFT code, with a search for lower electronic states (12 atoms): 12 s on 8 vCPUs (Intel Xeon).", "rev-vdW-DF2 single points on 3 structures in our DFT code, with a search for lower electronic states (238 atoms): 1,722 s on 32 vCPUs (Intel Xeon).", "optB88-vdW single points on 3 structures in our DFT code, with a search for lower electronic states (238 atoms): 917 s on 32 vCPUs (Intel Xeon).", "RPBE single points on 3 structures in our DFT code, with a search for lower electronic states (238 atoms): 1,929 s on 32 vCPUs (Intel Xeon).", "r²SCAN+rVV10 force constants by finite differences in our DFT code, 2 runs (238 atoms): 7,568 to 11,276 s each on 32 vCPUs (Intel Xeon)."]}